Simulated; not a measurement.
{"formula": "YNbON2", "space_group": "Pmc2_1", "property": "relaxed structure and formation energy", "method": {"name": "r²SCAN", "program": "dft", "known_error": "On compounds other than oxides and halides in our tests, it missed measured formation enthalpies by 0.06 eV per atom and volumes by 1.6% on average. Its competing phases and elements may have used any of our builds. Put on one zero, their energies agreed within 0.13 meV per atom in nine of ten, but about one magnetic run in fifty ended in another state."}, "notes": ["A learned potential took the relaxation's first steps, and DFT finished it. No distortion of lower symmetry was looked for, except any that an order of spins or orbitals brings, so the crystal may be unstable against one.", "The hull is built from a list of measured and predicted phases of these elements, in the same method. Most of those were relaxed by a learned potential and then loosely by DFT, which in a few left the potential's cell as it was.", "In our tests the cohesive energies of 22 transition metals missed by 0.4 eV per atom on average, and a compound carries its elements' errors in proportion.", "A label such as N1 counts that element's sites, in the structure's order.", "The formation energy is relative to hcp Y (ferromagnetic in r²SCAN, unlike the real metal; the moments lower that metal by about 40 meV per Y atom), bcc Nb, O₂ molecules and N₂ molecules.", "Our list of phases has no other structure of this formula, so none was compared.", "The gap in r²SCAN is typically 20 to 30% too narrow, by our tests."], "structure": {"cell": {"a": 3.638, "b": 6.181, "c": 5.799}, "sites": [["Y", "2a", 0, 0.1532, 0], ["Nb", "2b", 0.5, 0.3225, 0.4561], ["O", "2b", 0.5, 0.0998, 0.7196], ["N", "2a", 0, 0.2108, 0.3944], ["N", "2b", 0.5, 0.4032, 0.0999]], "relaxed_in": "r²SCAN", "before_relaxation": {"source": "a calculated one from the Open Quantum Materials Database", "space_group": "Pmc2_1", "cell": {"a": 3.65, "b": 6.219, "c": 5.788}, "sites": [["Y", "2a", 0, 0.1552, 0], ["Nb", "2b", 0.5, 0.3222, 0.4586], ["O", "2b", 0.5, 0.1006, 0.7275], ["N", "2a", 0, 0.2079, 0.398], ["N", "2b", 0.5, 0.4016, 0.1023]]}}, "values": {"formation_energy_eV_per_atom": -2.1, "energy_above_hull_meV_per_atom": 64, "cohesive_energy_eV_per_atom": 6.69, "band_gap_eV": 2.44, "gap_is_direct": false, "least_direct_gap_eV": 2.56, "density_g_per_cm3": 5.75, "volume_Å3_per_atom": 13.04, "magnetic_order": "none", "dimensions_of_bonding": 3, "is_polar": true, "nearest_neighbours_Å": {"Nb–N": 1.89, "Nb–O": 2.06, "Y–N": 2.31}, "neighbours": {"Y": "4 N (1 at 2.31, 1 at 2.33 and 2 at 2.46 Å) and 4 O (2 at 2.46 and 2 at 2.72 Å)", "Nb": "4 N (1 at 1.89, 2 at 1.98 and 1 at 2.13 Å) and 1 O at 2.06 Å [NbN₄O square pyramid]", "O": "1 Nb at 2.06 Å and 4 Y (2 at 2.46 and 2 at 2.72 Å)", "N1": "2 Nb at 1.98 Å (134° apart) and 2 Y at 2.31 and 2.33 Å", "N2": "2 Nb at 1.89 and 2.13 Å (130° apart) and 2 Y at 2.46 Å"}, "shortest_distances_of_other_pairs_Å": {"Y–Nb": 3.38, "Y–Y": 3.46, "Nb–Nb": 3.64}, "lowest_mixture_of_other_formulas": [{"formula": "YNb2N4", "space_group": "Cmcm", "share_of_atoms": 0.467, "formation_energy_eV_per_atom": -1.46, "structure_is_from": "OQMD"}, {"formula": "Y2O3", "space_group": "Ia-3", "share_of_atoms": 0.333, "formation_energy_eV_per_atom": -3.871, "structure_is_from": "the Materials Project"}, {"formula": "Nb3N5", "space_group": "Cmcm", "share_of_atoms": 0.178, "formation_energy_eV_per_atom": -1.075, "structure_is_from": "the Materials Project"}, {"formula": "N2", "space_group": "Pa-3", "share_of_atoms": 0.022, "formation_energy_eV_per_atom": -0.016, "structure_is_from": "the Materials Project"}], "energy_above_that_mixture_meV_per_atom": 64}, "notes_on_the_results": {"notes": ["Through its 4 O and 4 N, Y shares faces with 4 Y, edges with 4 Nb, and corners with 4 Y and 4 Nb. Through its 1 O and 4 N, Nb shares edges with 4 Y, and corners with 4 Y and 4 Nb (Nb–N–Nb 130 to 134°).", "No moments survive from a start with parallel spins.", "The band gap is indirect, from the zone-boundary point k = (0.5, 0.5, 0.5) to a point near k = (0.14, 0.45, 0). The least direct gap lies at a point near k = (0.17, 0.2, 0). Here k is in the reciprocal axes of the conventional cell."]}, "run_times": {"relaxation_and_ground_state": ["The learned potential PET-MAD, first guess at the structure, which DFT may not use (10 atoms): 13 s on 4 vCPUs (Intel Xeon).", "r²SCAN single point, 2 runs (10 atoms): 17 s (300 k-points) and 20 s (72 k-points, spin-polarised) on 4 vCPUs (Intel Xeon).", "r²SCAN relaxation (10 atoms, 72 k-points, 7 steps): 26 s on 4 vCPUs (Intel Xeon).", "r²SCAN single point with band energies, 3 runs (10 atoms, 72 k-points): from 14 s (bands at 10 k-points) to 24 s (bands at 112 k-points) on 4 vCPUs (Intel Xeon), summing to 59 s.", "Together these used 9.0 vCPU-minutes."]}}